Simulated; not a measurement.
{"property": "binding of a point defect to a dislocation", "host": "AlSb", "host_structure": "zinc-blende", "dislocation": "30° Shockley partial", "burgers_vector": "1/6⟨112⟩, 2.52 Å long", "line": "⟨110⟩", "glide_plane": "{111}", "core": "Sb core", "form": "glide set, with its core atoms paired along the line", "defect": "In in place of Sb", "series": ["Substitutes for Sb, and its vacancy, at the 30° Shockley partial (Sb core) in AlSb, by defect", "In in place of Sb at the dislocations of AlSb, by dislocation"], "definition": "The defect's energy in the perfect crystal less that at its best place found at the core, each over the same cell without it, so that a positive value means attraction. The defect is defined by the atoms added and removed, and may take any shape. The main value has the Fermi level at the middle of each method's own gap, and on each side the charge that HSE06 makes stable there, among those found. The cores' own bands keep their filling.", "cell": "A periodic cell of 576 atoms, 17.5 Å long along the line, has two straight dislocations of opposite sign, joined by a ribbon of intrinsic stacking fault. Each lies 21 Å from the nearest other, and the cell was strained to cancel its mean stress, except along the line. The two cores are chemically unlike, and can carry opposite charges, which shifts each one's electrostatic potential. One dislocation takes the defect.", "method": "Plane-wave PAW DFT in our DFT code, at 0 K, with no vibrations or spin–orbit coupling. Every run has a cutoff of 330 eV (the middle of its fade, and below the program's default for many elements), with our DFT code's larger frozen core for Sb, and Gaussian smearing of 0.01 eV. r²SCAN relaxed the structures, at its own lattice. The values in HSE06 and a dielectric-dependent r²SCAN hybrid (9.7% exact exchange, which is 1/ε∞ in r²SCAN) are single points on those. Each supercell's energy follows our DFT code's search for lower electronic states, magnetic ones included. The reference is a perfect supercell of 576 atoms with the same length along the line. Forces are under 0.02 eV/Å, at the k-point (¼, ¼, ¼). Charged cells have Kumagai and Oba's correction, with r²SCAN's static permittivity (a mean of 11.6), and the two cells are aligned by the potential at the atoms farthest from the cores. A charge counts only where our own test finds its carriers bound to the defect, and not spread through the cell or along a core. A carrier that only a hybrid's own relaxation would trap is missed.", "search": "At the core the learned potential PET-MAD made 62 relaxations, from unlike sites and from random leaps. At each charge of the main search another learned potential relaxed 42 starts. DFT relaxed 25 structures: the lowest of those and some sites picked for their strain or bonding, and at other charges its own lowest and some with a bond opened, and some for their likeness to the crystal's best. The perfect crystal was searched likewise, with 14 in DFT.", "known_errors": "This kind of calculation missed its small check against measurements. In Si, r²SCAN binds neutral O 44% and neutral B 90% more strongly than measured, and neutral Au 53% more weakly, though measurements average over sites. A weaker check of sites, mostly against images of nitride alloys, passed with 9 of 10: in eight cases in GaN, AlN and diamond (four from one experiment) r²SCAN puts the solute on the observed side of the core, as its size alone would, and in GaN it picks the dislocation that gathers more Al, but not the one that gathers more Mg. Binding energies in other hosts, and the charge levels, are unchecked. In 15 repeats, a cell with 1.8 times the atoms changed r²SCAN's binding by 0.025 eV (3%) on average, and by up to 0.08 eV (20%) for a charged dopant in GaAs. In 5, a longer line changed it by 0.016 eV (1%) on average. In 29 random cases, two searches from different seeds, one twice as wide and neither with exchanges of atoms, gave main values within 0.05 eV in 25. For a vacancy and an interstitial in SiC they differed by 0.6 and 0.7 eV (19 and 66%). In 6 cases the energy at some charge differed by over 0.1 eV, so the other charges and the levels are less sure. On 67 bindings in 14 semiconductors, r²SCAN in VASP differed by 0.024 eV (2%) on average, and at most by 0.18 eV (43%), for Cu in InP. That leaves out five in which VASP ended in another spin state, and those in which it gave no value. In 58 tests of r²SCAN, PBEsol and RPBE on small cells, these settings gave forces within 0.5% of those at 600 eV with the default cores.", "doubts": ["A charged defect's binding here includes the electrostatic potential of a charged line, which depends on the distance to the other core, and in a real crystal on its screening."], "charge": {"at_the_core": -2, "in_the_perfect_crystal": -1}, "binding_energy_eV": {"r²SCAN": 1.24, "HSE06": 1.24, "dielectric-dependent r²SCAN hybrid": 1.27}, "by_charge": {"+2": {"r²SCAN at the core": "leaves holes in a band", "r²SCAN in the perfect crystal": "4 Al at 2.70–2.80 Å, 0.0 μB, and metastable, as freeing carriers to a band gains 0.27 eV"}, "+1": {"r²SCAN at the core": "leaves holes in a band", "r²SCAN in the perfect crystal": "4 Al at 2.79 Å, 3.0 μB"}, "0": {"r²SCAN at the core": "3 Al + 1 Sb at 2.65–2.92 Å, 0.0 μB", "r²SCAN in the perfect crystal": "4 Al at 2.64–2.79 Å, 2.0 μB", "binding_eV": {"r²SCAN": 1.05, "HSE06": 1.07}}, "−1": {"r²SCAN at the core": "3 Al + 1 Sb at 2.61–2.97 Å, 1.0 μB", "r²SCAN in the perfect crystal": "4 Al at 2.61–2.77 Å, 1.0 μB", "binding_eV": {"r²SCAN": 1.19, "HSE06": 1.19}}, "−2": {"r²SCAN at the core": "3 Al + 1 Sb at 2.56–3.06 Å, 0.0 μB", "r²SCAN in the perfect crystal": "4 Al at 2.58 Å, 0.0 μB", "binding_eV": {"r²SCAN": 1.28, "HSE06": 1.29}}, "−3": {"r²SCAN at the core": "3 Al + 1 Sb at 2.57–3.08 Å, 1.0 μB, but not stable while the clean core is neutral, so the core itself may hold these carriers", "r²SCAN in the perfect crystal": "not calculated"}}, "charge_levels": {"about": "Transitions between the charges that count, in eV above the perfect crystal's valence edge, so with no shallow, hydrogen-like ones. HSE06 has only the charges that r²SCAN makes stable, or nearly so, in or near its gap, at the core or in the crystal. The core's are given only within the window in which the clean core stays neutral, as judged by the clean array's bands and by opening a bond to trap two carriers.", "r²SCAN": {"crystal's_gap": 1.52, "in_the_perfect_crystal": {"+1/0": 0.16, "0/−1": 0.46, "−1/−2": 0.8}, "window": [0.14, 0.78], "at_the_core": {"0/−1": 0.33, "−1/−2": 0.7}, "binding_eV_with_the_Fermi_level_at_the_window's_ends": [1.03, 1.26]}, "HSE06": {"crystal's_gap": 1.79, "in_the_perfect_crystal": {"+1/0": 0.31, "0/−1": 0.61, "−1/−2": 0.95}, "window": [0.14, 1.01], "at_the_core": {"0/−1": 0.49, "−1/−2": 0.85}, "binding_eV_with_the_Fermi_level_at_the_window's_ends": [0.9, 1.29]}}, "by_place": {"about": "r²SCAN's binding at each unlike place that it relaxed, with the charge 0 there and in the perfect crystal.", "columns": ["x from the core's middle (Å)", "y", "the clean site's volume (% over the crystal's)", "nearest atoms", "binding (eV)"], "rows": [[-0.2, -1.2, 8.3, "3 Al + 1 Sb at 2.65–2.92 Å, with 0 μB, for 2 in the crystal", 1.05], [-0.1, -1.2, 7.6, "3 Al + 1 Sb at 2.64–2.94 Å, with 0 μB, for 2 in the crystal", 1.04], [0.0, -0.9, 7.6, "3 Al + 1 Sb at 2.66–2.97 Å, with 0 μB, for 2 in the crystal", 0.99], [1.3, -4.4, -4.5, "4 Al at 2.60–2.75 Å, with 0 μB, for 2 in the crystal", 0.17], [10.6, 9.9, 0.0, "4 Al at 2.64–2.74 Å, with 0 μB, for 2 in the crystal", "between the dislocations"]]}, "structures_in_r²SCAN": {"about": "Of the main states. Atoms are given in Å from the guest, with z along the line, and at the core y normal to {111}. The crystal's nearest neighbours are 2.68 Å apart. A Löwdin charge depends on its basis, and suits only a comparison of the two places.", "clean_core": {"period_ang": 8.74, "in_8.74_ang_of_line": {"rings_of_3_4_5_or_7_atoms": {"5": 3}, "atoms_without_their_four_usual_neighbours": {"Sb bonded to 3 Al and 1 Sb": 2}}, "shortest_and_longest_bonds_ang": {"Al–Sb": [2.63, 2.77], "Sb–Sb": [2.93, 2.93]}, "least_and_greatest_bond_angle_deg": [92, 124]}, "at_the_core": {"ang_from_the_core's_middle": 1.1, "side": "the extra half-plane's (compressed)", "clean_site's_Voronoi_volume_percent_over_the_crystal's": 7.6, "clean_site's_neighbours": {"Al": 3, "Sb": 1}, "electron's_potential_energy_at_the_clean_site_over_the_far_atoms'_eV": -0.57, "nearest_atoms": "3 Al + 1 Sb at 2.56–3.06 Å", "ang_off_its_site": 0.2, "host_atoms_that_moved_over_0.3_bonds": 0, "Lowdin_charge_e": -0.25, "moment_added_to_the_cell_muB": 0.0, "charge_correction_eV": 0.22, "atoms": ["In 0.00 0.00 0.00", "Al -2.31 1.10 -0.02", "Al 0.03 -2.57 -0.45", "Al 2.22 1.05 -0.89", "Sb 0.00 -0.01 3.06", "Sb 3.71 0.17 1.23", "Sb 1.31 -3.59 1.63", "Sb -3.44 0.18 -2.34", "Sb -3.68 0.20 2.09", "Sb -1.93 3.76 0.36", "Al 2.37 1.03 3.37", "Sb -2.48 -3.49 -0.30", "Sb 2.07 3.72 -1.42", "Al 0.04 -2.56 3.75", "Sb 1.24 -3.41 -2.72", "Al 0.68 4.53 0.68", "Sb 3.56 0.18 -3.07", "Al 3.73 -2.50 1.42", "Al -2.16 1.06 4.16"]}, "in_the_perfect_crystal": {"nearest_atoms": "4 Al at 2.61–2.77 Å", "ang_off_its_site": 0.11, "host_atoms_that_moved_over_0.3_bonds": 0, "Lowdin_charge_e": -0.32, "moment_added_to_the_cell_muB": 1.0, "guest's_Hirshfeld_moment_muB": 0.26, "charge_correction_eV": 0.06, "atoms": ["In 0.00 0.00 0.00", "Al -1.33 0.95 2.03", "Al -0.09 -2.60 -0.17", "Al 2.42 0.96 -0.18", "Al -1.28 0.93 -2.28", "Sb 3.72 0.06 2.03", "Sb 1.19 -3.53 2.04", "Sb -0.08 0.06 4.26", "Sb -3.86 0.05 2.13", "Sb -1.32 3.63 2.13", "Sb -2.58 -3.58 -0.09", "Sb 1.22 -3.58 -2.29", "Sb -3.81 0.03 -2.25", "Sb 2.52 3.64 -0.10", "Sb 3.79 0.05 -2.30", "Sb -1.29 3.61 -2.25", "Sb -0.02 0.02 -4.45"]}}, "run_times": ["r²SCAN relaxation of the host alone in the dipole's cell, with a search for lower electronic states, in our DFT code (576 atoms): 37 s on one H100.", "a search of a defect's sites and shapes, with the learned potential PET-MAD, 2 runs (576 atoms): 214 to 321 s each on 16 vCPUs (AMD EPYC 9755).", "r²SCAN relaxation of the defect in the dipole's cell, with a search for lower electronic states, in our DFT code, 25 runs (576 atoms): 38 to 161 s each on one H100.", "relaxations with a learned potential, and not DFT, 10 runs (576 atoms): 4 to 13 s each on one shared H100.", "HSE06 single point of the defect in the dipole's cell, with a search for lower electronic states, in our DFT code, 5 runs (576 atoms): 69 to 106 s each on one H100.", "HSE06 single point of the host alone in the dipole's cell, with a search for lower electronic states, in our DFT code (576 atoms): 66 s on one H100.", "r²SCAN relaxation of carriers that the clean core traps, in the dipole's cell, with a search for lower electronic states, in our DFT code, 2 runs (576 atoms): 40 to 42 s each on one H100.", "HSE06 single point of carriers that the clean core traps, in the dipole's cell, with a search for lower electronic states, in our DFT code (576 atoms): 70 s on one H100.", "dielectric-dependent r²SCAN hybrid single point of the defect in the dipole's cell, with a search for lower electronic states, in our DFT code (576 atoms): 93 s on one H100.", "dielectric-dependent r²SCAN hybrid single point of the host alone in the dipole's cell, with a search for lower electronic states, in our DFT code (576 atoms): 89 s on one H100.", "r²SCAN relaxation of the host alone in the perfect supercell, with a search for lower electronic states, in our DFT code (576 atoms): 31 s on one H100.", "r²SCAN relaxation of the defect in the perfect supercell, with a search for lower electronic states, in our DFT code, 14 runs (576 atoms): 39 to 394 s each on one H100.", "HSE06 single point of the defect in the perfect supercell, with a search for lower electronic states, in our DFT code, 5 runs (576 atoms): 68 to 266 s each on one H100.", "HSE06 single point of the host alone in the perfect supercell, with a search for lower electronic states, in our DFT code (576 atoms): 67 s on one H100.", "dielectric-dependent r²SCAN hybrid single point of the defect in the perfect supercell, with a search for lower electronic states, in our DFT code (576 atoms): 98 s on one H100.", "dielectric-dependent r²SCAN hybrid single point of the host alone in the perfect supercell, with a search for lower electronic states, in our DFT code (576 atoms): 93 s on one H100."]}